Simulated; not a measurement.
{"formula": "Mg5AgZn2", "space_group": "I4/mcm", "property": "relaxed structure and formation energy", "method": {"name": "r²SCAN", "program": "dft", "known_error": "On alloys and other crystals with few anions or none in our tests, it missed measured formation enthalpies by 0.05 eV per atom and volumes by 1.5% on average. Its competing phases and elements may have used any of our builds. Put on one zero, their energies agreed within 0.13 meV per atom in nine of ten, but about one magnetic run in fifty ended in another state."}, "notes": ["A learned potential took the relaxation's first steps, and DFT finished it. No distortion of lower symmetry was looked for, except any that an order of spins or orbitals brings, so the crystal may be unstable against one.", "The hull is built from a list of measured and predicted phases of these elements, in the same method. Most of those were relaxed by a learned potential and then loosely by DFT, which in a few left the potential's cell as it was.", "In our tests the cohesive energies of 22 transition metals missed by 0.4 eV per atom on average, and a compound carries its elements' errors in proportion.", "The states at the Fermi level are averaged over about 0.1 eV.", "A label such as Mg1 counts that element's sites, in the structure's order.", "The formation energy is relative to hcp Mg, fcc Ag and hcp Zn.", "Our list of phases has no other structure of this formula, so none was compared."], "values": {"formation_energy_eV_per_atom": -0.084, "energy_above_hull_meV_per_atom": 47, "cohesive_energy_eV_per_atom": 1.88, "band_gap_eV": 0.0, "states_at_fermi_level_per_eV_per_atom": 0.26, "unenhanced_sommerfeld_coefficient_mJ_per_K2_per_mol_of_atoms": 0.62, "density_g_per_cm3": 3.85, "volume_Å3_per_atom": 19.4, "magnetic_order": "none", "dimensions_of_bonding": 3, "is_polar": false, "nearest_neighbours_Å": {"Zn–Zn": 2.5, "Mg–Zn": 2.78, "Mg–Ag": 2.91}, "neighbours": {"Mg1": "4 Zn at 2.78 Å, 2 Ag at 3.14 Å and 8 Mg at 3.22 Å", "Mg2": "3 Zn (1 at 2.78 and 2 at 2.81 Å), 2 Ag at 2.91 Å and 6 Mg at 3.01 to 3.45 Å", "Ag": "10 Mg (8 at 2.91 and 2 at 3.14 Å)", "Zn": "1 Zn at 2.50 Å and 8 Mg (4 at 2.78 and 4 at 2.81 Å)"}, "lowest_mixture_of_other_formulas": [{"formula": "Mg26Ag7", "space_group": "Fm-3", "share_of_atoms": 0.589, "formation_energy_eV_per_atom": -0.117, "structure_is_from": "the Materials Project"}, {"formula": "MgZn2", "space_group": "P6_3/mmc", "share_of_atoms": 0.375, "formation_energy_eV_per_atom": -0.165, "structure_is_from": "the Materials Project"}, {"formula": "Mg", "share_of_atoms": 0.036}], "energy_above_that_mixture_meV_per_atom": 47}, "structure": {"cell": {"a": 7.03, "c": 12.561}, "sites": [["Mg", "4c", 0, 0, 0], ["Mg", "16l", 0.1676, 0.6676, 0.1496], ["Ag", "4a", 0, 0, 0.25], ["Zn", "8h", 0.3742, 0.8742, 0]], "relaxed_in": "r²SCAN", "before_relaxation": {"source": "a calculated one from the Alexandria database", "space_group": "I4/mcm", "cell": {"a": 7.175, "c": 12.34}, "sites": [["Mg", "4c", 0, 0, 0], ["Mg", "16l", 0.1663, 0.6663, 0.1502], ["Ag", "4a", 0, 0, 0.25], ["Zn", "8h", 0.3726, 0.8726, 0]]}}, "notes_on_the_results": {"notes": ["No lower state came from starting with parallel spins.", "Its electrons could fill whole bands, but these overlap the next by at least 1.11 eV."]}, "run_times": {"relaxation_and_ground_state": ["The learned potential PET-MAD, first guess at the structure, which DFT may not use (16 atoms): 21 s on 4 vCPUs (AMD EPYC).", "r²SCAN single point, 5 runs (16 atoms): from 11 s (5×5×5 k-mesh, light settings) to 24 s (288 k-points) on 4 vCPUs, summing to 98 s.", "r²SCAN relaxation, 2 runs (16 atoms): 12 s (147 k-points, 6 steps) and 14 s (288 k-points, 5 steps) on 16 vCPUs.", "r²SCAN single point with band energies (16 atoms, 144 k-points, bands at 90 k-points): 14 s on 16 vCPUs (Intel Xeon).", "Together these used 19 vCPU-minutes."]}}